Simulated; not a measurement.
{"formula": "KCuPuTe3", "space_group": "Cmcm", "property": "Bader charges", "method": {"name": "r²SCAN+rVV10, with Bader's analysis of the density", "program": "our DFT code", "known_error": "In our tests on over 100 crystals, our DFT code's and VASP's mean charges of an element differed by 0.01 e in the median, and by about 0.3 e at most, in perchlorates, where our DFT code's match a calculation with all the electrons."}, "notes": ["A Bader charge is not an oxidation state: in a salt it's usually smaller, and in an alloy it also counts how the atoms share the space.", "Our own script averages the atoms' charges, and gives any maximum of the density on a bond between two like atoms of a non-metal or metalloid to those atoms.", "The values leave out spin–orbit coupling.", "The remaining notes are on the crystal's structure and ground state.", "A partly filled 5f shell has several states in r²SCAN, and a calculation can end in one that is up to 0.1 eV per atom above the lowest, with another gap and another ranking of the magnetic orders.", "The ground state's band edges weren't searched for again with spin–orbit coupling, so its gap with that may be too wide. The ground state's two gaps alone don't show whether spin–orbit coupling has inverted the bands.", "r²SCAN+rVV10 can choose the wrong magnetic order, or give one to a crystal that really has none."], "caution": "The crystal's structure or ground state is in some doubt; see the notes after the results.", "values": {"mean_charges_e": {"K": 0.81, "Cu": 0.18, "Pu": 1.59, "Te": -0.86}, "mean_basin_volumes_Å3": {"K": 21.9, "Cu": 16.3, "Pu": 21.5, "Te": 42.9}}, "structure": {"cell": {"a": 4.365, "b": 15.191, "c": 11.369}, "sites": [["K", "4c", 0, 0.2518, 0.25], ["Cu", "4c", 0, 0.5325, 0.25], ["Pu", "4a", 0, 0, 0], ["Te", "4c", 0, 0.9317, 0.25], ["Te", "8f", 0, 0.3682, 0.564]], "relaxed_in": "r²SCAN+rVV10", "starting_structure": "a calculated one from the Open Quantum Materials Database"}, "ground_state": {"method": "r²SCAN+rVV10", "program": "our DFT code", "energy_above_hull_meV_per_atom": 7, "magnetic_order": "antiferromagnetic"}, "notes_on_the_results": {"notes": ["The remaining notes are on the crystal's structure and ground state.", "The ground state's moments on plutonium are the spins alone, without the orbital moments that spin–orbit coupling brings. The real moments on plutonium, and their order, may be quite different, or they may vanish.", "In r²SCAN+rVV10, a gap as narrow as this crystal's is often half the real one, or less."]}, "run_times": {"this_property": ["Our DFT code, r²SCAN+rVV10 single point with Bader charges (24 atoms, 144 k-points, spin-polarised): 29 min on 32 vCPUs (Intel Xeon)."]}}